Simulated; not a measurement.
{"formula": "Ag2In", "space_group": "I4/mmm", "property": "plasma frequency and Fermi velocity", "method": {"name": "r²SCAN", "program": "The DFT code and BoltzTraP2 26.3.1", "known_error": "In our tests on 28 metals, its plasma frequencies missed the measured ones by 13% in the median and were mostly too high, most of all in the magnets Fe and FeSn, at 1.7 and 2.6 times the measured."}, "notes": ["BoltzTraP2 interpolated the bands from 338 irreducible k-points. The sums over the Fermi surface are at 300 K, without spin–orbit coupling. The plasma frequency is Drude's, unscreened. All electrons are taken to have one mean free path λ, which isn't calculated. Correlations that make electrons heavier are left out."], "caution": "The crystal's structure or ground state is in some doubt; see the notes after the results.", "values": {"plasma_frequency_eV": 8.31, "rms_fermi_velocity_1e5_m_per_s": 13.9, "resistivity_times_mean_free_path_1e-16_ohm_m2": 10.3, "lowest_plasma_frequency_eV": 8.02, "highest_plasma_frequency_eV": 8.44, "resistivity_times_mean_free_path_along_best_axis_1e-16_ohm_m2": 9.77, "resistivity_times_mean_free_path_along_worst_axis_1e-16_ohm_m2": 11.5}, "structure": {"cell": {"a": 3.527, "c": 9.196}, "sites": [["Ag", "4e", 0, 0, 0.3286], ["In", "2a", 0, 0, 0]], "relaxed_in": "r²SCAN", "starting_structure": "a calculated one from the Alexandria database"}, "ground_state": {"method": "r²SCAN", "program": "dft", "energy_above_hull_meV_per_atom": 29, "magnetic_order": "none"}, "notes_on_the_results": {"notes": ["The plasma frequency is 8.44 eV in the ab plane and 8.02 along c, with a root mean square of 8.31. On their own k-mesh, these sums have 0.26 states per eV and atom at the Fermi level.", "The resistivity times λ is 9.77 × 10⁻¹⁶ Ω m² in the ab plane and 11.5 along c, with a harmonic mean of 10.3.", "The remaining notes are on the crystal's structure and ground state.", "Another structure of this formula, one built by analogy with a form of Ag₂Al, in space group Cmcm, lies 21 meV per atom below the crystal."]}, "run_times": {"this_property": ["r²SCAN single point with band energies, 3 runs (3 atoms, 864 k-points): from 10 s (bands at 153 k-points) to 14 s (bands at 320 k-points) on 4 vCPUs (Intel Xeon), summing to 37 s.", "BoltzTraP2, band interpolation and Boltzmann transport, 2 runs (3 atoms, 3 bands): 8 s (153 irreducible k-points) and 8 s (338 irreducible k-points) on 4 vCPUs (AMD EPYC).", "Together these used 3.5 vCPU-minutes."]}}